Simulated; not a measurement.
{"formula": "Re2OBr8", "space_group": "P-1", "property": "Bader charges", "method": {"name": "r²SCAN+rVV10, with Bader's analysis of the density", "program": "our DFT code", "known_error": "In our tests on over 100 crystals, our DFT code's and VASP's mean charges of an element differed by 0.01 e in the median, and by about 0.3 e at most, in perchlorates, where our DFT code's match a calculation with all the electrons."}, "notes": ["Sites are numbered by element in the order of the structure's list, and are given only where an element's atoms differ by 0.05 e or more.", "A Bader charge is not an oxidation state: in a salt it's usually smaller, and in an alloy it also counts how the atoms share the space.", "Our own script averages the atoms' charges, and gives any maximum of the density on a bond between two like atoms of a non-metal or metalloid to those atoms.", "Electrons between the atoms, as in an electride, count as an atom's unless the density has a maximum there.", "The values leave out spin–orbit coupling.", "The remaining notes are on the crystal's structure and ground state.", "The ground state's two gaps alone don't show whether spin–orbit coupling has inverted the bands.", "Without a U, r²SCAN+rVV10 can turn an insulating oxide or halide with moments into a metal.", "The magnetic orders were compared without spin–orbit coupling, which is strong on Re, and can change which is lowest.", "r²SCAN+rVV10 can give a metal moments that are too large, or that the real one lacks, and can choose the wrong order."], "caution": "The crystal's structure or ground state is in some doubt; see the notes after the results.", "structure": {"cell": {"a": 6.713, "b": 6.866, "c": 7.303, "alpha": 74.03, "beta": 73.9, "gamma": 84.94}, "sites": [["Re", "2i", 0.0877, 0.2614, 0.9067], ["O", "1a", 0, 0, 0], ["Br", "2i", 0.1706, 0.6541, 0.2803], ["Br", "2i", 0.1911, 0.6356, 0.802], ["Br", "2i", 0.3203, 0.184, 0.1212], ["Br", "2i", 0.3563, 0.2076, 0.6222]], "relaxed_in": "r²SCAN+rVV10", "starting_structure": "a calculated one from the Alexandria database"}, "values": {"mean_charges_e": {"Re": 1.76, "O": -0.92, "Br": -0.32}, "charges_of_unlike_sites_e": {"Br1": -0.27, "Br2": -0.39, "Br3": -0.29, "Br4": -0.35}, "mean_basin_volumes_Å3": {"Re": 13.6, "O": 12.3, "Br": 33.2}}, "ground_state": {"method": "r²SCAN+rVV10", "program": "our DFT code", "energy_above_hull_meV_per_atom": 28, "magnetic_order": "antiferromagnetic"}, "notes_on_the_results": {"notes": ["The remaining notes are on the crystal's structure and ground state.", "The crystal's relaxation began in space group C2/m with 11 atoms in the primitive cell, and didn't keep that symmetry.", "The pattern of the opposed spins is in doubt, since the order that was lowest in rougher runs seems to lack a change of structure by which the ground state gained."]}, "run_times": {"this_property": ["Our DFT code, r²SCAN+rVV10 single point with Bader charges (22 atoms, 144 k-points, spin-polarised): 2.5 min on 16 vCPUs (Intel Xeon)."]}}